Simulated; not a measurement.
{"formula": "Li8TaO6", "space_group": "P-1", "property": "electric field gradients and quadrupole couplings", "method": {"name": "r²SCAN", "program": "dft", "known_error": "In our tests on 74 crystals, none a known magnet or with a U, 83 quadrupole couplings lay typically 10% from the measured ones, but small ones can be far off, and in four salts with nearly degenerate d orbitals Fe's Mössbauer splittings were mostly 1.6 to 3 times too large."}, "notes": ["The gradients are for atoms at rest. Vzz is the tensor's principal value of largest size. A coupling is the size of eQVzz/h, for the isotope's tabulated quadrupole moment Q (Stone, IAEA, INDC(NDS)-0833, 2021). A site's number counts its element's sites in the structure's order.", "Spin–orbit coupling is left out, which can move the gradients at and beside Ta. In our tests it moved some heavy elements' by next to nothing, and Bi's in Bi₂Se₃ by over half.", "The gradients are those of the magnetic state, whose order, uneven filling of the orbitals or slight distortion can give a site a gradient or an asymmetry that the structure's symmetry forbids. Where it makes a site's atoms differ, the largest is given. An NQR line leaves out the hyperfine field of that order, which would split it.", "The remaining notes are on the crystal's structure and ground state.", "The magnetic orders were compared without spin–orbit coupling, which is strong on Ta, and can change which is lowest.", "r²SCAN can choose the wrong magnetic order, or give one to a crystal that really has none."], "caution": "Some of these results are doubtful; see the notes after them.", "values": {"sites": {"Li1": {"Vzz_1e21_V_per_m2": -0.117, "asymmetry": 0.64, "Vzz_axis": "towards a neighbouring O", "isotope": "7Li", "quadrupole_coupling_size_MHz": 0.113, "highest_NQR_line_MHz": 0.06}, "Li2": {"Vzz_1e21_V_per_m2": -0.135, "asymmetry": 0.25, "Vzz_axis": "at 17° to its shortest bond (to O)", "isotope": "7Li", "quadrupole_coupling_size_MHz": 0.13, "highest_NQR_line_MHz": 0.066}, "Li3": {"Vzz_1e21_V_per_m2": -0.071, "asymmetry": 0.87, "Vzz_axis": "at 60° to its shortest bond (to O)", "isotope": "7Li", "quadrupole_coupling_size_MHz": 0.069, "highest_NQR_line_MHz": 0.038}, "Li4": {"Vzz_1e21_V_per_m2": -0.121, "asymmetry": 0.64, "Vzz_axis": "at 28° to its shortest bond (to O)", "isotope": "7Li", "quadrupole_coupling_size_MHz": 0.117, "highest_NQR_line_MHz": 0.062}, "Ta": {"Vzz_1e21_V_per_m2": -10.3, "asymmetry": 0.41, "isotope": "181Ta", "quadrupole_coupling_size_MHz": 788, "highest_NQR_line_MHz": 166}, "O1": {"Vzz_1e21_V_per_m2": 0.99, "asymmetry": 0.92, "isotope": "17O", "quadrupole_coupling_size_MHz": 0.613, "highest_NQR_line_MHz": 0.164}, "O2": {"Vzz_1e21_V_per_m2": -2.08, "asymmetry": 0.73, "isotope": "17O", "quadrupole_coupling_size_MHz": 1.29, "highest_NQR_line_MHz": 0.356}, "O3": {"Vzz_1e21_V_per_m2": 1.88, "asymmetry": 0.42, "isotope": "17O", "quadrupole_coupling_size_MHz": 1.16, "highest_NQR_line_MHz": 0.338}}}, "structure": {"cell": {"a": 5.33, "b": 5.446, "c": 5.932, "alpha": 91.01, "beta": 116.07, "gamma": 118.96}, "sites": [["Li", "2i", 0.1293, 0.2355, 0.636], ["Li", "2i", 0.2625, 0.4973, 0.3674], ["Li", "2i", 0.3009, 0.6301, 0.9745], ["Li", "2i", 0.4126, 0.8986, 0.6481], ["Ta", "1a", 0, 0, 0], ["O", "2i", 0.1291, 0.9052, 0.7542], ["O", "2i", 0.1541, 0.7629, 0.2442], ["O", "2i", 0.4783, 0.3917, 0.2388]], "relaxed_in": "r²SCAN", "starting_structure": "a calculated one from the Open Quantum Materials Database"}, "ground_state": {"method": "r²SCAN", "program": "dft", "energy_above_hull_meV_per_atom": 91, "magnetic_order": "antiferromagnetic"}, "notes_on_the_results": {"notes": ["Where the asymmetry is near 1, Vzz's sign and axis say little.", "The remaining notes are on the crystal's structure and ground state.", "The crystal's relaxation began in space group R-3 with 15 atoms in the primitive cell, and didn't keep that symmetry.", "Without a U, the gap in r²SCAN of a compound with moments on an open d shell can be several times too narrow."]}, "run_times": {"this_property": ["r²SCAN single point with electric field gradients (30 atoms, 200 k-points, spin-polarised): 26 s on 16 vCPUs (AMD EPYC)."]}}